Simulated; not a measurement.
{"formula": "ScFe4Sn", "space_group": "F-43m", "property": "Mössbauer parameters", "of": {"nucleus": "119Sn"}, "method": {"name": "r²SCAN", "program": "dft", "known_error": "In our tests its isomer shifts missed 27 measured ones by 0.12 mm/s on average, and its splittings were typically a quarter off, and too large for tin(II)."}, "notes": ["The parameters are for atoms at rest. Velocities are for the γ ray of 23.87 keV.", "The hyperfine field rests on the calculated magnetic order, leaves out its orbital and dipolar parts, and isn't given as a value. At Sb in Pd₂MnSb it was 15% too large (Phys. Rev. C 13, OSTI 7362589).", "The isomer shift is against CaSnO₃ or SnO₂, from the density at the nucleus by a straight line that is fitted to the measured shifts of 27 sites. How well it ranks similar crystals hasn't been tested.", "The values leave out spin–orbit coupling.", "The remaining notes are on the crystal's structure and ground state.", "r²SCAN puts the magnetic metals Cr, Fe and Co too low in energy beside many of their compounds, so one that has been made can seem unstable, most of all where that element is among its competing phases.", "r²SCAN can give a metal moments that are too large, or that the real one lacks, and can choose the wrong order."], "values": {"sites": {"Sn": {"isomer_shift_mm_per_s": 1.42, "quadrupole_splitting_mm_per_s": 0, "contact_hyperfine_field_T": null}}}, "structure": {"cell": {"a": 7.101}, "sites": [["Sc", "4a", 0, 0, 0], ["Fe", "16e", 0.626, 0.626, 0.626], ["Sn", "4c", 0.25, 0.25, 0.25]], "relaxed_in": "r²SCAN", "starting_structure": "a calculated one from the Alexandria database"}, "ground_state": {"method": "r²SCAN", "program": "dft", "energy_above_hull_meV_per_atom": 120, "magnetic_order": "ferromagnetic"}, "notes_on_the_results": {"notes": ["At Sn the calculation gives a contact hyperfine field of +46.7 T, counted as positive along the crystal's net spin moment.", "By Löwdin's projections, Sn's valence shell holds 1.44 s and 3.44 p electrons. These counts move charge from anions to cations, so they compare only between sites with like neighbours, and to about 0.03 electron. In a few test crystals an s electron was worth about +3.6 mm/s of shift, and a p electron −0.4."]}, "run_times": {"this_property": ["r²SCAN single point with electric field gradients, 2 runs (6 atoms, spin-polarised): 57 s (16×16×16 k-mesh) and 58 s (13×13×13 k-mesh) on 4 vCPUs (AMD EPYC).", "r²SCAN single point (6 atoms, 1,024 k-points, spin-polarised): 39 s on 4 vCPUs (AMD EPYC).", "Together these used 10 vCPU-minutes."]}}